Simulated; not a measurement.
{"material": "amorphous SiO₂/largely crystalline HfO₂ with an oxide layer of 50% Ca and 50% Na", "family": "dipole layers between amorphous silica and largely crystalline hafnia", "design": {"dopant": "Na", "codopant": "Ca", "share": 50}, "added_cations_1e14_per_cm2": {"Ca": 3.63, "Na": 3.63}, "method": "Learned potentials made this structure. NEP89 quenched the two films, and PET-MAD relaxed them, and then, with every mass set to 25 u, melted the middle of the stack at 5000 K, held it at 3200 K for 4.5 ps, cooled it to 1400 K in 9 ps and then to 100 K, and relaxed it. r²SCAN at 500 eV (PAW, Γ point, dipole correction) then relaxed it for up to 12 steps, towards 0.12 eV/Å. Atoms tagged 0 stayed where the potentials put them, and those tagged 2 moved as one body. The undoped stacks' and crystalline oxides' values were calculated beforehand in the DFT code, with the same PAW files. A threshold shift is the vacuum step of a blank, which is the same stack with a layer of HfO₂, less this stack's.", "check_against_measurements": "This method missed its check: for six elements, differences between mean shifts were 0.32 V off, where 0.25 was allowed and predicting no change gives 0.44. That supports a large change's direction, and not its size. The other quantities are unchecked. No measured shift was compared for Ca. No measured shift was compared for Na.", "limits": "There is no silicon channel, gate metal or fixed charge, and the layer was put at the interface by hand. The potentials have no explicit long-range electrostatics. PET-MAD's energies favour large dipoles more than r²SCAN's do, so it probably exaggerates differences between layers. The slab's free faces can set its gap. The melt's height is fixed by an assumed volume for each oxide, which the added thickness mostly repeats.", "note": "This is one small glass. Its step scatters from glass to glass by 0.6 to 1.2 V, depending on the layer, so only the mean of many is a prediction. A state's shares are as the DFT code divides it among the atoms, and another division would give other shares.", "zero_of_the_shifts": "The blank only adds HfO₂ to HfO₂, which should shift nothing, yet its vacuum step lies 0.26 ± 0.05 V from that of the stack with no layer, for an unknown cause. So the zero of these shifts is unsure by about that much, and those from the blank were mostly more negative than the measured ones.", "threshold_shift_of_all_cells_V": {"mean": -1.185, "standard_error": 0.087, "cells": 128, "mean_from_the_stack_with_no_layer": -0.92}, "r2SCAN": {"vacuum_step_hafnia_less_silica_eV": 0.012, "slab_gap_eV": 3.84, "highest_filled_state_shares": {"O": 0.94, "Si": 0.0, "Hf": 0.04, "Na": 0.0, "Ca": 0.01}, "lowest_empty_state_shares": {"O": 0.67, "Si": 0.23, "Hf": 0.0, "Na": 0.08, "Ca": 0.01}, "threshold_shift_V": -1.028, "largest_force_left_eV_per_angstrom": 0.115, "dopants": {"Ca": {"effective_coordination_number": 5.21, "oxygen_bond_angstrom": 2.311, "share_of_its_oxygens_on_Si": 0.61, "share_of_its_oxygens_on_Hf": 0.61}, "Na": {"effective_coordination_number": 3.43, "oxygen_bond_angstrom": 2.443, "share_of_its_oxygens_on_Si": 0.8, "share_of_its_oxygens_on_Hf": 0.2}}, "Si_O_Si_bridges": 42, "oxygens_on_one_Si": 13, "O_O_bonds": 0}, "structure_from_the_learned_potentials": {"cell_angstrom": [10.5, 10.5, 29.0], "elements": "O Si O O O Si Si Si Si O O Si O O O O Si O O O O O O Si O Si O O O O O Si O O O O Si O O Si O O Si O Si Si O O O Si Si Si Si O Si Si O Si O O O Si Si O O O O O O O O O O Hf O O O Hf Hf Hf O O O Hf O O O O Hf Hf Hf Hf O Hf Hf O O O O O Hf Hf O O O Hf Hf Hf O O O O O O O Hf O O O O O O O Hf O O Hf Hf Hf O O Hf O O O O Hf O O O O O O Hf O Na Na O Ca Na O Ca Ca O Na Ca O O", "tags": "10011101111111000001100011010111011110101011100001010001110100000111000122221112212121111111212211222121222122221112111221121212211122112211221211111111111111", "positions_angstrom": [[5.251, 9.547, 12.054], [4.524, 10.298, 6.118], [1.972, 4.996, 6.664], [3.444, 10.443, 10.258], [1.916, 3.481, 10.606], [10.366, 9.344, 15.899], [3.104, 3.962, 7.235], [10.152, 5.674, 12.975], [5.775, 8.356, 11.105], [0.883, 8.272, 10.728], [8.58, 6.263, 12.818], [1.952, 7.338, 11.88], [3.513, 0.836, 12.822], [7.544, 2.69, 10.472], [4.598, 0.019, 7.756], [3.506, 0.895, 5.455], [0.924, 6.164, 7.13], [7.426, 4.479, 6.512], [9.435, 8.549, 8.828], [10.163, 5.007, 14.419], [7.356, 8.016, 11.303], [1.912, 10.171, 7.06], [0.801, 6.593, 8.699], [9.848, 1.529, 6.463], [0.595, 6.96, 12.796], [8.06, 6.555, 11.293], [3.828, 8.836, 5.894], [8.618, 1.326, 12.533], [4.62, 3.964, 6.568], [0.942, 2.409, 12.969], [10.344, 4.545, 11.843], [10.435, 7.549, 9.667], [3.237, 8.404, 8.413], [1.21, 2.409, 15.973], [5.311, 5.415, 13.663], [3.004, 6.463, 12.997], [3.685, 10.067, 11.931], [7.57, 10.186, 7.712], [8.86, 8.799, 16.023], [2.565, 8.672, 6.939], [2.711, 8.8, 12.218], [9.697, 3.078, 6.869], [7.072, 2.86, 16.224], [5.036, 6.985, 11.434], [4.399, 5.858, 12.433], [2.15, 1.126, 6.338], [9.974, 0.565, 7.776], [9.91, 5.659, 6.746], [6.497, 2.114, 7.099], [2.928, 4.742, 10.305], [7.138, 0.727, 6.528], [8.722, 1.631, 10.991], [8.919, 4.444, 7.218], [8.658, 4.427, 8.836], [4.135, 9.626, 9.041], [7.353, 4.128, 9.742], [5.469, 8.874, 9.6], [0.65, 3.154, 11.613], [6.092, 4.233, 8.714], [2.302, 6.189, 10.673], [2.488, 2.455, 7.234], [8.942, 10.105, 8.594], [6.124, 3.7, 7.17], [1.508, 7.546, 6.456], [8.492, 1.073, 5.683], [7.161, 5.29, 10.852], [8.676, 0.266, 10.055], [9.358, 6.596, 10.388], [3.309, 4.565, 8.7], [6.03, 0.002, 5.582], [0.724, 1.404, 5.606], [4.168, 4.576, 11.374], [3.502, 2.7, 21.727], [5.253, 3.817, 22.008], [0.006, 5.227, 21.526], [5.246, 5.188, 23.477], [3.833, 9.456, 17.826], [7.06, 10.359, 19.455], [6.905, 5.324, 19.362], [7.005, 1.234, 23.118], [7.003, 10.477, 21.536], [8.522, 1.193, 19.27], [1.752, 10.438, 23.49], [4.964, 2.756, 18.197], [7.0, 7.951, 21.718], [5.239, 9.245, 19.96], [10.422, 7.11, 17.946], [3.658, 4.196, 17.799], [0.183, 6.101, 16.104], [3.628, 0.122, 19.369], [0.076, 5.71, 19.471], [1.719, 3.319, 17.578], [3.491, 5.228, 21.526], [9.095, 2.86, 18.32], [8.756, 3.816, 22.011], [8.749, 5.19, 23.478], [0.367, 1.96, 18.688], [5.296, 3.965, 19.85], [8.758, 10.438, 23.488], [5.253, 10.438, 23.491], [5.25, 9.068, 22.018], [3.4, 5.541, 19.379], [3.5, 10.476, 21.534], [1.754, 9.752, 19.775], [0.005, 2.701, 21.729], [3.496, 6.479, 23.112], [1.753, 3.818, 22.014], [10.414, 0.082, 19.307], [0.004, 10.478, 21.53], [10.499, 7.952, 21.722], [5.256, 2.381, 23.537], [1.745, 7.631, 23.541], [8.629, 4.004, 19.903], [5.23, 6.534, 19.812], [10.333, 4.432, 17.833], [3.504, 1.231, 23.118], [5.648, 2.124, 16.393], [1.73, 4.195, 19.756], [8.554, 6.495, 19.454], [1.756, 2.38, 23.545], [5.251, 7.628, 23.54], [0.104, 10.428, 14.731], [7.018, 3.754, 17.72], [6.998, 6.481, 23.107], [3.666, 6.815, 17.735], [6.996, 5.227, 21.522], [5.186, 7.931, 18.328], [8.751, 9.069, 22.014], [0.005, 1.229, 23.118], [8.85, 9.261, 19.825], [1.781, 5.104, 16.465], [8.39, 7.618, 17.648], [7.007, 2.702, 21.724], [8.746, 7.63, 23.538], [8.662, 6.14, 16.325], [1.798, 6.738, 19.679], [1.749, 9.069, 22.015], [3.498, 7.951, 21.727], [0.232, 9.895, 17.44], [5.501, 1.175, 19.32], [1.75, 5.189, 23.488], [8.754, 2.381, 23.544], [6.888, 9.11, 17.913], [10.499, 6.482, 23.111], [6.58, 6.561, 17.664], [5.723, 2.946, 13.058], [9.652, 9.666, 12.736], [10.213, 2.243, 10.596], [9.687, 2.282, 14.502], [1.583, 1.288, 9.522], [3.147, 1.77, 18.33], [7.294, 5.71, 14.692], [1.902, 8.232, 17.889], [8.465, 2.068, 16.53], [3.615, 5.784, 15.476], [2.06, 1.09, 14.444], [0.864, 8.013, 15.689], [7.278, 3.532, 14.8]]}, "structure_after_r2SCAN": {"cell_angstrom": [10.5, 10.5, 29.0], "elements": "O Si O O O Si Si Si Si O O Si O O O O Si O O O O O O Si O Si O O O O O Si O O O O Si O O Si O O Si O Si Si O O O Si Si Si Si O Si Si O Si O O O Si Si O O O O O O O O O O Hf O O O Hf Hf Hf O O O Hf O O O O Hf Hf Hf Hf O Hf Hf O O O O O Hf Hf O O O Hf Hf Hf O O O O O O O Hf O O O O O O O Hf O O Hf Hf Hf O O Hf O O O O Hf O O O O O O Hf O Na Na O Ca Na O Ca Ca O Na Ca O O", "tags": "10011101111111000001100011010111011110101011100001010001110100000111000122221112212121111111212211222121222122221112111221121212211122112211221211111111111111", "positions_angstrom": [[5.234, 9.518, 12.056], [4.524, 10.298, 6.118], [1.972, 4.996, 6.664], [3.451, 10.447, 10.256], [1.866, 3.485, 10.564], [10.262, 9.295, 15.844], [3.104, 3.962, 7.235], [10.114, 5.641, 12.955], [5.752, 8.326, 11.106], [0.856, 8.258, 10.737], [8.557, 6.256, 12.8], [1.919, 7.338, 11.878], [3.526, 0.84, 12.817], [7.527, 2.656, 10.422], [4.598, 0.019, 7.756], [3.506, 0.895, 5.455], [0.924, 6.164, 7.13], [7.426, 4.479, 6.512], [9.435, 8.549, 8.828], [10.101, 4.937, 14.378], [7.334, 7.996, 11.288], [1.912, 10.171, 7.06], [0.801, 6.593, 8.699], [9.848, 1.529, 6.463], [0.564, 6.92, 12.783], [8.044, 6.538, 11.276], [3.828, 8.836, 5.894], [8.583, 1.309, 12.509], [4.62, 3.964, 6.568], [0.91, 2.383, 12.913], [10.29, 4.531, 11.801], [10.418, 7.541, 9.666], [3.237, 8.404, 8.413], [1.106, 2.341, 15.905], [5.206, 5.342, 13.68], [2.966, 6.473, 12.984], [3.68, 10.06, 11.931], [7.57, 10.186, 7.712], [8.748, 8.764, 15.961], [2.565, 8.672, 6.939], [2.684, 8.809, 12.204], [9.697, 3.078, 6.869], [6.962, 2.801, 16.149], [5.02, 6.954, 11.453], [4.348, 5.833, 12.436], [2.15, 1.126, 6.338], [9.974, 0.565, 7.776], [9.91, 5.659, 6.746], [6.497, 2.114, 7.099], [2.891, 4.742, 10.296], [7.138, 0.727, 6.528], [8.697, 1.612, 10.972], [8.919, 4.444, 7.218], [8.658, 4.427, 8.836], [4.135, 9.626, 9.041], [7.352, 4.11, 9.738], [5.45, 8.846, 9.601], [0.603, 3.147, 11.572], [6.092, 4.233, 8.714], [2.273, 6.189, 10.663], [2.488, 2.455, 7.234], [8.942, 10.105, 8.594], [6.124, 3.7, 7.17], [1.508, 7.546, 6.456], [8.492, 1.073, 5.683], [7.151, 5.266, 10.848], [8.659, 0.243, 10.051], [9.33, 6.584, 10.358], [3.309, 4.565, 8.7], [6.03, 0.002, 5.582], [0.724, 1.404, 5.606], [4.114, 4.56, 11.374], [3.361, 2.652, 21.653], [5.112, 3.768, 21.935], [-0.135, 5.178, 21.453], [5.105, 5.139, 23.404], [3.701, 9.413, 17.755], [6.925, 10.305, 19.385], [6.766, 5.278, 19.291], [6.864, 1.185, 23.044], [6.862, 10.429, 21.462], [8.381, 1.139, 19.185], [1.61, 10.389, 23.416], [4.845, 2.7, 18.114], [6.859, 7.902, 21.645], [5.099, 9.194, 19.886], [10.283, 7.062, 17.895], [3.545, 4.138, 17.726], [0.074, 6.046, 16.071], [3.494, 0.072, 19.292], [-0.072, 5.646, 19.402], [1.602, 3.249, 17.517], [3.35, 5.179, 21.453], [8.962, 2.803, 18.255], [8.615, 3.767, 21.938], [8.608, 5.142, 23.405], [0.232, 1.907, 18.626], [5.168, 3.907, 19.768], [8.617, 10.39, 23.414], [5.112, 10.39, 23.418], [5.109, 9.02, 21.945], [3.269, 5.481, 19.307], [3.358, 10.428, 21.461], [1.619, 9.698, 19.707], [-0.136, 2.652, 21.655], [3.355, 6.43, 23.038], [1.612, 3.77, 21.941], [10.279, 0.032, 19.24], [-0.137, 10.43, 21.457], [10.358, 7.904, 21.648], [5.115, 2.332, 23.464], [1.604, 7.583, 23.468], [8.499, 3.958, 19.824], [5.096, 6.489, 19.749], [10.195, 4.376, 17.752], [3.363, 1.183, 23.044], [5.525, 2.077, 16.292], [1.591, 4.133, 19.675], [8.408, 6.449, 19.384], [1.614, 2.332, 23.471], [5.11, 7.58, 23.466], [0.013, 10.373, 14.672], [6.896, 3.694, 17.629], [6.857, 6.433, 23.034], [3.536, 6.762, 17.676], [6.854, 5.178, 21.449], [5.052, 7.879, 18.263], [8.61, 9.02, 21.941], [-0.136, 1.181, 23.045], [8.714, 9.208, 19.743], [1.665, 5.044, 16.42], [8.253, 7.575, 17.576], [6.866, 2.653, 21.65], [8.605, 7.582, 23.465], [8.547, 6.1, 16.253], [1.658, 6.664, 19.608], [1.608, 9.02, 21.941], [3.357, 7.903, 21.654], [0.119, 9.849, 17.379], [5.371, 1.118, 19.225], [1.608, 5.14, 23.415], [8.613, 2.333, 23.471], [6.752, 9.06, 17.842], [10.358, 6.434, 23.038], [6.443, 6.503, 17.59], [5.447, 2.836, 13.196], [9.428, 9.626, 12.789], [10.177, 2.232, 10.556], [9.625, 2.238, 14.474], [1.604, 1.283, 9.586], [3.025, 1.721, 18.257], [7.212, 5.641, 14.629], [1.772, 8.171, 17.849], [8.356, 2.01, 16.459], [3.531, 5.74, 15.507], [1.977, 1.025, 14.393], [0.75, 7.958, 15.637], [7.182, 3.468, 14.722]]}, "run_times": ["melt and quench of 2 cells with the learned potential PET-MAD, 64 runs (158 atoms): 2,185 to 5,118 s each on 4 vCPUs (AMD EPYC, Intel Xeon).", "r²SCAN relaxation, 128 runs (158 atoms): 114 to 1,376 s each on 16 vCPUs (AMD EPYC, Intel Xeon).", "HSE06 single point, 4 runs (158 atoms): 381 to 628 s each on 16 vCPUs (AMD EPYC)."]}